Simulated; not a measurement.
{"material": "Pnma GeSe(100) on Pnma MgB₄(100)", "family": "junctions of semiconductors and insulators", "design": {"substrate": "MgB4", "film": "GeSe", "fit": 1}, "method": "One abrupt interface between two stoichiometric slabs in vacuum, at 0 K, with the film strained to the substrate. Indices are on the axes of each space group's standard setting. Each crystal was relaxed beforehand in r²SCAN+rVV10 in VASP. The learned potential PET-MAD ranked its faces and endings, and with D3 chose the arrangement, and but for magnetic metals and some other magnets set the film's thinning and inner displacements and each slab's far face, which DFT holds as they are. r²SCAN+rVV10 in our DFT code (PAW, 480 eV, dipole correction) relaxed up to 6 Å on each side of the interface, and the same atoms of each slab alone, for up to three pairs of endings. The values are those of the pair with the highest work of separation less the cost of its two cuts, which is the potential's less what the bare slabs gain in DFT. Band edges are those of the unstrained bulk crystals in HSE06, plus any spin–orbit shift, lined up by the atoms' potentials in each slab's middle, and followed to the interface along any field there. The spin–orbit shifts of GeSe are from r²SCAN in VASP. A bare slab's levels follow its field only until a band edge reaches the Fermi level, but the dipole follows it all the way, as the joined cell's levels do.", "check_against_measurements": {"summary": "The valence offsets were compared with published measurements on 103 pairs, whatever face was measured, and the conduction offsets on 40, many of them derived from measured gaps. They were 0.91 and 0.93 eV off (root mean square). Half of the valence offsets were within 0.38 eV, but 19 missed by over 1 eV, and the worst by 3.9 eV. Sorted afterwards, those with a face that is said to be made neutral by a partly filled plane, or with a warning of a field, did no better than predicting no change, and those with a gap of over 6 eV were about 1.2 eV off. The work and the dipole are unchecked. About a fifth of the library was added after this comparison: most of its magnets, ordered alloys and semimetals, every crystal of over 24 atoms, and those with Pr, Nd or a noble gas.", "properties": {"valence offset": {"bar": "missed, with a mean error in a change of 0.92 eV, against a bar of 0.35 and 1.76 for predicting no change", "least_change_taken_as_resolved": "0.95 eV"}, "conduction offset": {"bar": "missed, with a mean error in a change of 0.70 eV, against a bar of 0.35 and 1.42 for predicting no change", "least_change_taken_as_resolved": "0.95 eV"}}}, "warnings": ["Nothing tests how far the two crystals would react in time, or whether this interface could be grown. Other faces, endings or oxygen contents can give very different values."], "caution": "Some of these results are doubtful; see the notes after them.", "substrate": {"formula": "MgB4", "space_group": "Pnma", "lattice_lengths_A": [5.467, 4.377, 7.393], "face": "(100)", "cells_in_the_ending": 1, "outer_planes_before_relaxing": "MgB, B₂ at 0.5 Å, B at 1.0 Å, B at 1.3 Å", "on_the_relaxed_bare_face": "each element's outermost atom lies at a depth of 0.0 Å for B and 0.0 Å for Mg", "hse06_gap_eV": 0.66, "r2scan_rvv10_gap_without_spin_orbit_coupling_eV": 0.44, "spin_orbit_coupling_included": false, "bare_ionisation_energy_eV": null, "bare_electron_affinity_eV": null}, "film": {"formula": "GeSe", "space_group": "Pnma", "lattice_lengths_A": [10.904, 3.785, 4.571], "face": "(100)", "cells_in_the_ending": 1, "outer_planes_before_relaxing": "GeSe, GeSe at 2.6 Å", "on_the_relaxed_bare_face": "each element's outermost atom lies at a depth of 0.0 Å for Ge and 0.2 Å for Se", "note": "The lattice lengths are the unstrained crystal's, and the bare levels the strained film's.", "hse06_gap_eV": 1.33, "r2scan_rvv10_gap_without_spin_orbit_coupling_eV": 1.04, "spin_orbit_coupling_included": true, "bare_ionisation_energy_eV": 4.85, "bare_electron_affinity_eV": 3.52}, "fit": "2 cells of GeSe(100) on 1 of MgB₄(100), with [001] along [010], in 32.4 Å² and 120 atoms; the film is strained by −2.4% and −4.2% in the plane and +1.3% along its normal", "values": {"valence_offset_eV": -1.35, "conduction_offset_eV": -0.68, "work_of_separation_J_per_m2": 0.69, "shortest_distance_across_A": 2.35, "interface_dipole_eV": 0.54, "alignment": "a broken gap (type III), with the lower conduction edge in GeSe and the higher valence edge in MgB₄"}, "standard_errors": {"valence_offset_eV": 0.2, "conduction_offset_eV": 0.2, "interface_dipole_eV": 0.2}, "definitions": {"valence_offset_eV": "The film's valence edge less the substrate's.", "conduction_offset_eV": "The film's conduction edge less the substrate's.", "work_of_separation_J_per_m2": "The energy to part the interface into two relaxed slabs, with the film still strained.", "shortest_distance_across_A": "The shortest distance between an atom of the substrate and one of the film.", "interface_dipole_eV": "How far joining raises the film's levels against the substrate's, from where a common vacuum level puts them.", "standard_errors": "Rough allowances for tied endings, a field in a slab, charge in r²SCAN's bands or a semimetal's gap on the k-mesh. They aren't statistical, and leave out the method's own error."}, "search": ["the learned potential PET-MAD, with D3's dispersion, relaxed 32 placings, and has a work of separation of 0.74 J/m² for this one", "MgB₄ ends, before relaxing and in one cell of its face, in MgB, B₂ at 0.5 Å, B at 1.0 Å, B at 1.3 Å", "GeSe ends, before relaxing and in one cell of its face, in GeSe, GeSe at 2.6 Å"], "other_endings": [], "bonding": "shortest distance across 2.35 Å (Ge–B, the film's atom first); contacts within 1.17 times their covalent radii and 0.7 Å of both atoms' shortest: Ge–B 3.1 per nm² at 2.35 Å, Ge–Mg 3.1 per nm² at 2.72 Å", "structure": {"cell_A": [[4.377, 0.0, 0.0], [0.0, 7.393, 0.0], [0.0, 0.0, 61.44]], "symbols": "Mg B B B B B B B B Mg Mg B B B B B B B B Mg Mg B B B B B B B B Mg Mg B B B B B B B B Mg Mg B B B B B B B B Mg Mg B B B B B B B B Mg Mg B B B B B B B B Mg Mg B B B B B B B B Mg Ge Se Se Ge Ge Se Se Ge Ge Se Se Ge Ge Se Se Ge Ge Se Se Ge Ge Se Se Ge Ge Se Se Ge Ge Se Se Ge Ge Se Se Ge Ge Se Se Ge", "substrate_atoms": 80, "positions_from_the_learned_potential_A": [[1.1, 6.39, 6.77], [1.09, 2.84, 6.77], [0.28, 4.25, 6.8], [1.9, 4.25, 6.8], [1.09, 1.24, 7.26], [3.28, 5.04, 7.23], [4.12, 0.55, 8.02], [2.45, 0.55, 8.02], [3.28, 6.38, 8.31], [3.28, 2.72, 7.99], [1.1, 4.65, 9.07], [1.09, 1.08, 9.08], [0.25, 6.91, 9.39], [1.93, 6.91, 9.39], [1.09, 2.53, 9.95], [3.28, 6.22, 10.17], [4.12, 3.22, 10.68], [2.45, 3.23, 10.68], [3.28, 4.79, 11.14], [3.28, 1.03, 11.18], [1.09, 6.37, 11.66], [1.09, 2.6, 11.71], [0.25, 4.16, 12.15], [1.93, 4.16, 12.15], [1.09, 1.13, 12.63], [3.28, 4.82, 12.95], [4.12, 0.46, 13.42], [2.44, 0.46, 13.42], [3.28, 6.3, 13.87], [3.28, 2.67, 13.91], [1.09, 4.72, 14.4], [1.09, 1.09, 14.44], [0.25, 6.93, 14.88], [1.93, 6.93, 14.88], [1.09, 2.57, 15.36], [3.28, 6.27, 15.68], [4.12, 3.23, 16.16], [2.44, 3.23, 16.16], [3.28, 4.79, 16.6], [3.28, 1.03, 16.64], [1.09, 6.37, 17.13], [1.09, 2.6, 17.17], [0.25, 4.16, 17.62], [1.93, 4.16, 17.62], [1.09, 1.13, 18.09], [3.28, 4.82, 18.42], [4.12, 0.46, 18.89], [2.44, 0.46, 18.89], [3.28, 6.3, 19.34], [3.28, 2.67, 19.38], [1.09, 4.72, 19.87], [1.09, 1.09, 19.91], [0.25, 6.93, 20.35], [1.93, 6.93, 20.35], [1.09, 2.57, 20.83], [3.28, 6.27, 21.15], [4.12, 3.23, 21.63], [2.44, 3.23, 21.63], [3.28, 4.79, 22.07], [3.28, 1.03, 22.11], [1.1, 6.38, 22.69], [1.09, 2.62, 22.67], [0.26, 4.17, 23.11], [1.93, 4.17, 23.1], [1.09, 1.17, 23.62], [3.28, 4.87, 23.84], [4.12, 0.48, 24.39], [2.44, 0.48, 24.38], [3.28, 6.32, 24.74], [3.28, 2.7, 24.72], [1.08, 4.74, 25.76], [1.1, 1.05, 25.46], [0.24, 6.92, 25.83], [1.92, 6.89, 25.81], [1.1, 2.46, 26.47], [3.28, 6.21, 26.57], [4.08, 3.2, 26.92], [2.48, 3.23, 26.91], [3.31, 4.65, 27.24], [3.01, 1.02, 27.34], [1.73, 6.62, 54.67], [3.46, 4.78, 54.49], [1.28, 6.63, 52.17], [3.93, 4.78, 51.99], [2.96, 6.64, 49.1], [1.25, 4.78, 48.84], [3.44, 6.63, 46.57], [0.77, 4.79, 46.31], [1.72, 6.62, 43.57], [3.43, 4.77, 43.32], [1.24, 6.62, 41.04], [3.91, 4.77, 40.78], [2.96, 6.64, 38.05], [1.25, 4.78, 37.8], [3.44, 6.63, 35.52], [0.77, 4.79, 35.26], [1.69, 6.63, 32.37], [3.41, 4.85, 32.14], [1.26, 6.66, 29.75], [3.88, 4.81, 29.42], [1.73, 2.93, 54.67], [3.46, 1.08, 54.49], [1.28, 2.93, 52.17], [3.93, 1.08, 51.99], [2.96, 2.94, 49.1], [1.25, 1.09, 48.84], [3.44, 2.94, 46.57], [0.77, 1.09, 46.31], [1.72, 2.92, 43.57], [3.43, 1.08, 43.32], [1.24, 2.93, 41.04], [3.91, 1.07, 40.78], [2.96, 2.94, 38.05], [1.25, 1.09, 37.8], [3.44, 2.94, 35.52], [0.77, 1.09, 35.26], [1.69, 3.06, 32.48], [3.4, 1.13, 32.2], [1.25, 3.02, 29.94], [4.01, 1.15, 29.81]], "relaxed_positions_A": [[1.1, 6.39, 6.77], [1.09, 2.84, 6.77], [0.28, 4.25, 6.8], [1.9, 4.25, 6.8], [1.09, 1.24, 7.26], [3.28, 5.04, 7.23], [4.12, 0.55, 8.02], [2.45, 0.55, 8.02], [3.28, 6.38, 8.31], [3.28, 2.72, 7.99], [1.1, 4.65, 9.07], [1.09, 1.08, 9.08], [0.25, 6.91, 9.39], [1.93, 6.91, 9.39], [1.09, 2.53, 9.95], [3.28, 6.22, 10.17], [4.12, 3.22, 10.68], [2.45, 3.23, 10.68], [3.28, 4.79, 11.14], [3.28, 1.03, 11.18], [1.09, 6.37, 11.66], [1.09, 2.6, 11.71], [0.25, 4.16, 12.15], [1.93, 4.16, 12.15], [1.09, 1.13, 12.63], [3.28, 4.82, 12.95], [4.12, 0.46, 13.42], [2.44, 0.46, 13.42], [3.28, 6.3, 13.87], [3.28, 2.67, 13.91], [1.09, 4.72, 14.4], [1.09, 1.09, 14.44], [0.25, 6.93, 14.88], [1.93, 6.93, 14.88], [1.09, 2.57, 15.36], [3.28, 6.27, 15.68], [4.12, 3.23, 16.16], [2.44, 3.23, 16.16], [3.28, 4.79, 16.6], [3.28, 1.03, 16.64], [1.09, 6.37, 17.13], [1.09, 2.6, 17.17], [0.25, 4.16, 17.62], [1.93, 4.16, 17.62], [1.09, 1.13, 18.09], [3.28, 4.82, 18.42], [4.12, 0.46, 18.89], [2.44, 0.46, 18.89], [3.28, 6.3, 19.34], [3.28, 2.67, 19.38], [1.09, 4.72, 19.87], [1.09, 1.09, 19.91], [0.25, 6.93, 20.35], [1.93, 6.93, 20.35], [1.09, 2.57, 20.83], [3.28, 6.27, 21.15], [4.12, 3.23, 21.63], [2.44, 3.23, 21.63], [3.28, 4.79, 22.07], [3.28, 1.03, 22.11], [1.09, 6.34, 22.83], [1.1, 2.63, 22.66], [0.26, 4.18, 23.08], [1.93, 4.18, 23.07], [1.1, 1.19, 23.62], [3.28, 4.87, 23.83], [4.13, 0.5, 24.41], [2.45, 0.5, 24.4], [3.29, 6.31, 24.74], [3.27, 2.79, 24.75], [1.12, 4.98, 26.72], [1.1, 1.08, 25.45], [0.26, 6.9, 25.78], [1.94, 6.89, 25.77], [1.11, 2.43, 26.55], [3.29, 6.18, 26.56], [4.09, 3.14, 27.04], [2.49, 3.17, 27.06], [3.32, 4.61, 27.31], [3.17, 0.98, 27.26], [1.73, 6.67, 54.7], [3.46, 4.82, 54.52], [1.28, 6.67, 52.19], [3.93, 4.82, 52.01], [2.95, 6.68, 49.13], [1.25, 4.83, 48.87], [3.44, 6.68, 46.59], [0.77, 4.84, 46.33], [1.72, 6.66, 43.6], [3.42, 4.82, 43.34], [1.23, 6.67, 41.06], [3.9, 4.81, 40.81], [2.95, 6.68, 38.08], [1.25, 4.83, 37.82], [3.44, 6.68, 35.54], [0.77, 4.84, 35.29], [1.67, 6.59, 32.47], [3.39, 4.8, 32.29], [1.24, 6.61, 29.88], [3.83, 4.75, 29.6], [1.73, 2.97, 54.7], [3.46, 1.13, 54.52], [1.28, 2.97, 52.19], [3.93, 1.13, 52.01], [2.95, 2.98, 49.13], [1.25, 1.13, 48.87], [3.44, 2.98, 46.59], [0.77, 1.14, 46.33], [1.72, 2.96, 43.6], [3.42, 1.12, 43.34], [1.23, 2.97, 41.06], [3.9, 1.12, 40.81], [2.95, 2.98, 38.08], [1.25, 1.13, 37.82], [3.44, 2.98, 35.54], [0.77, 1.14, 35.29], [1.67, 2.99, 32.56], [3.38, 1.09, 32.27], [1.23, 2.97, 30.02], [3.97, 1.09, 29.86]], "largest_force_eV_per_A": 0.068}, "notes_on_the_results": {"warnings": ["The slab of MgB₄ carries a field, by which its levels are put 0.29 eV higher at the interface than in its middle. The values are less sure for that.", "Alone, the slab of MgB₄ has states deep in its gap, as a face that isn't fully reconstructed does. Its bare levels, the dipole and the work may therefore be far from a real surface's, and so may the line-up where the crystals hardly bond.", "In r²SCAN's narrower gaps the two crystals' bands overlap, so charge that passes between them may make the offsets too small.", "The joined cell has rearranged, moving an atom of Mg in MgB₄ by 1.4 Å, and another search could end elsewhere.", "Alone, the slab of MgB₄ has rearranged, moving an atom of Mg by 1.4 Å, much as in the joined cell. Its bare levels are that slab's, and the work is measured against it.", "The calculated cell of GeSe differs in shape from its measured one by over 5%, so the fit and the strains may not be the real crystal's."], "why_null": "Values of bare_ionisation_energy_eV and bare_electron_affinity_eV that aren't known to be sound are left out."}, "run_times": ["structure search with the learned potential PET-MAD and D3 (120 atoms): 242 s on 16 vCPUs (Intel Xeon).", "r²SCAN+rVV10 potentials and edges of a bulk crystal in our DFT code, 2 runs (8 to 20 atoms): 4 to 7 s each on 16 vCPUs (AMD EPYC).", "HSE06 band edges of a bulk crystal in our DFT code, 2 runs (8 to 20 atoms): 6 to 10 s each on 16 vCPUs (AMD EPYC).", "r²SCAN+rVV10 relaxation of a slab in our DFT code, 3 runs (40 to 120 atoms): 61 to 348 s each on 16 vCPUs (AMD EPYC, Intel Xeon).", "r²SCAN+rVV10 single point of a slab in our DFT code, 3 runs (40 to 120 atoms): 18 to 131 s each on 16 vCPUs (AMD EPYC, Intel Xeon).", "HSE06 band edges of MgB₄, at listed points and over the zone, in our DFT code (20 atoms): 13 s on 16 vCPUs (AMD EPYC).", "HSE06 band edges of GeSe, at listed points and over the zone, in our DFT code (8 atoms): 22 s on 16 vCPUs (Intel Xeon)."]}